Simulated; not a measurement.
{"formula": "Al3TiN4", "space_group": "Pm-3m", "property": "dilute substitutional solute", "of": {"solute": "Cr"}, "method": {"name": "r²SCAN supercell, relaxed in a fixed cell and corrected for its strain", "program": "dft", "known_error": "In pure non-magnetic metals, plain r²SCAN missed 22 measured heats of solution by 0.13 eV on average and up to 0.5, 32 changes of volume by 0.6 Å³ and up to 3.8, with transition metals' the worst, and 18 bindings with a vacancy by 0.07 eV and up to 0.2, and all three heats at saturation were 0.3 to 0.7 eV too high; no compound was checked; no magnet was checked in this functional."}, "notes": ["One atom of Cr took the place of one of Al or Ti or N in a ferromagnetic supercell of 96 atoms that repeats every 10.1 Å, and the atoms were relaxed in the fixed cell. Each of four unlike sites was calculated.", "No site between the atoms was calculated. Each relaxation kept its starting symmetry, so a lower form with less would have been missed. Zero-point motion and the entropy of vibrations are left out.", "An element's sites are numbered in the order in which the structure lists them."], "caution": "Some of these results are doubtful; see the notes after them.", "values": {"replaces": "Al", "heat_of_solution_from_its_element_eV": -1.77, "chemical_potential_of_the_replaced_atom_for_that_heat_from_its_element_eV": -2.23, "heat_of_solution_at_saturation_eV": -1.08, "change_of_volume_Å3_per_solute_atom": 0.9, "solute_moment_μB": 1.8}, "structure": {"cell": {"a": 4.109}, "sites": [["Al", "3c", 0, 0.5, 0.5], ["Ti", "1a", 0, 0, 0], ["N", "1b", 0.5, 0.5, 0.5], ["N", "3d", 0.5, 0, 0]], "relaxed_in": "r²SCAN", "starting_structure": "an ordered model of a disordered alloy, made by putting other elements into a structure from the Materials Project or the Crystallography Open Database and relaxing it with the learned potential PET-OMat"}, "ground_state": {"method": "r²SCAN", "program": "dft", "energy_above_hull_meV_per_atom": 293, "magnetic_order": "ferromagnetic", "kind_of_order_is_decided_in_this_method": false}, "notes_on_the_results": {"notes": ["Its heat of solution on Al is −1.77 eV, counted from antiferromagnetic bcc Cr (space group Im-3m), so dissolving it gives off heat. That is for the growth of the host that favours the solute most, with a chemical potential, counted from the element at 0 K, of −2.23 eV for Al, in equilibrium with N₂ gas at 1000 K and 1 bar and solid TiN from the Materials Project. It would be −1.67 eV on Ti, 9.34 eV on N2 and 11.10 eV on N1, in the growth that favours each. So those differences aren't site preferences. In a growth in which the host is poorest in Al, the Cr prefers the site of Al to that of Ti by 0.10 eV. In a growth in which the host is poorest in Ti, the Cr prefers the site of Al to that of Ti by 0.10 eV. In a growth in which the host is poorest in N, the Cr prefers the site of Al to that of Ti by 0.10 eV. At saturation the heat on Al is −1.08 eV, with chemical potentials, counted from the elements at 0 K, of 0.00 eV for Cr and −1.54 eV for Al, in equilibrium with solid TiN from the Materials Project and solid CrN from the Materials Project. With little or no cost even then, it may dissolve far beyond the dilute limit, or form a compound that isn't listed. The host lies 293 meV per atom above its competing phases, which set the chemical potentials. Its own atoms' are on average that much higher, and one element's may be several times that, which would shift the heats. r²SCAN puts the magnetic metal Cr too low in energy beside many of its compounds, so a heat that is counted from it may be some tenths of an eV too high, above all where the solute loses its moment.", "Relaxing moves the nearest atoms: 6 N by 0.06 Å outwards on average. By the cell's stress and the host's bulk modulus, each atom of Cr would swell the crystal by 0.9 Å³, or 11% of a mean atom's volume. The Cr has a moment of 1.83 μB. A real solute's may fluctuate or be screened, which this calculation can't show, and its size and heat depend on it. The cell has a net moment of 2.11 μB, along the solute's.", "The real host may have no moments, and any that they induce on the solute would then be false too.", "The remaining notes are on the crystal's structure and ground state.", "The magnetic order is undecided, since the lowest states are too close to rank with confidence. DFT often gives a metal weak moments that the real one lacks, so this one's may not be real."]}, "run_times": {"this_property": ["Choice of a supercell: 2 s on 16 vCPUs (AMD EPYC).", "r²SCAN single point, 6 runs (8 atoms, 2,304 k-points, spin-polarised): 57 to 65 s each on 4 vCPUs, summing to 6.1 min.", "r²SCAN single point, 12 runs (96 atoms, spin-polarised): from 45 s (3×3×3 k-mesh) to 9.3 min (192 k-points) on 16 vCPUs (AMD EPYC), summing to 36 min.", "r²SCAN relaxation in a fixed cell, 12 runs (96 atoms, 3×3×3 k-mesh, spin-polarised): from 65 s (4 steps) to 2.3 min (7 steps) on 16 vCPUs (AMD EPYC), summing to 19 min.", "Together these used 15 vCPU-hours.", "Its runs, timed or not, include those on the perfect crystal, but not any shared ones behind its elements' energies and its competing phases."]}}